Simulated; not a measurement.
{"formula": "VCrCoIr", "space_group": "Pmmm", "property": "relaxed structure and formation energy", "method": {"name": "r²SCAN", "program": "dft", "known_error": "On magnetic metals in our tests, it missed measured formation enthalpies by 0.08 eV per atom and volumes by 2% on average. Its competing phases and elements may have used any of our builds. Put on one zero, their energies agreed within 0.13 meV per atom in nine of ten, but about one magnetic run in fifty ended in another state."}, "notes": ["A learned potential took the relaxation's first steps, and DFT finished it. No distortion of lower symmetry was looked for, except any that an order of spins or orbitals brings, so the crystal may be unstable against one.", "The values with spin–orbit coupling rest on a further run, with no atom moved and the spins started along c. All the others leave it out.", "The hull is built from a list of measured and predicted phases of these elements, in the same method. Most of those were relaxed by a learned potential and then loosely by DFT, which in a few left the potential's cell as it was.", "In our tests the cohesive energies of 22 transition metals missed by 0.4 eV per atom on average, and a compound carries its elements' errors in proportion.", "The states at the Fermi level are averaged over about 0.1 eV.", "Our list of phases has no other structure of this formula, so none was compared.", "r²SCAN puts the magnetic metals Cr, Fe and Co too low in energy beside many of their compounds, so one that has been made can seem unstable, most of all where that element is among its competing phases. In our tests, the formation energies of CoSb, Co₂P, Zr₂Co, HfCo₂, FeGe, FeSi and Cr₃Si lay about 0.1 to 0.2 eV per atom above measured ones, but those of Pt's alloys with Cr or Fe (CrPt₃, FePt, FePt₃ and Fe₃Pt) lay about as far below.", "r²SCAN can give a metal moments that are too large, or that the real one lacks, and can choose the wrong order."], "structure": {"cell": {"a": 3.419, "b": 3.979, "c": 3.79}, "sites": [["V", "1a", 0, 0, 0], ["Cr", "1g", 0, 0.5, 0.5], ["Co", "1f", 0.5, 0.5, 0], ["Ir", "1d", 0.5, 0, 0.5]], "relaxed_in": "r²SCAN", "before_relaxation": {"source": "a calculated one from the Alexandria database", "space_group": "Pmmm", "cell": {"a": 3.667, "b": 3.676, "c": 3.695}, "sites": [["V", "1a", 0, 0, 0], ["Cr", "1g", 0, 0.5, 0.5], ["Co", "1f", 0.5, 0.5, 0], ["Ir", "1d", 0.5, 0, 0.5]]}}, "values": {"formation_energy_eV_per_atom": -0.174, "energy_above_hull_meV_per_atom": 128, "cohesive_energy_eV_per_atom": 5.18, "band_gap_eV": 0.0, "states_at_fermi_level_per_eV_per_atom": 0.68, "unenhanced_sommerfeld_coefficient_mJ_per_K2_per_mol_of_atoms": 1.61, "density_g_per_cm3": 11.4, "volume_Å3_per_atom": 12.89, "magnetic_order": "antiferromagnetic", "kind_of_order_is_decided_in_this_method": true, "net_moment_μB_per_formula_unit": 0.0, "formation_energy_with_spin_orbit_eV_per_atom": -0.177, "band_gap_with_spin_orbit_eV": 0.0, "states_at_fermi_level_with_spin_orbit_per_eV_per_atom": 0.68, "dimensions_of_bonding": 3, "is_polar": false, "nearest_neighbours_Å": {"Cr–Co": 2.55, "V–Ir": 2.55}, "neighbours": {"V": "4 Ir at 2.55 Å, 4 Co at 2.62 Å and 4 Cr at 2.75 Å [cuboctahedron]", "Cr": "4 Co at 2.55 Å, 4 Ir at 2.62 Å and 4 V at 2.75 Å [cuboctahedron]", "Co": "4 Cr at 2.55 Å, 4 V at 2.62 Å and 4 Ir at 2.75 Å [cuboctahedron]", "Ir": "4 V at 2.55 Å, 4 Cr at 2.62 Å and 4 Co at 2.75 Å [cuboctahedron]"}, "shortest_distances_of_other_pairs_Å": {"V–V": 3.42, "Cr–Cr": 3.42, "Co–Co": 3.42, "Ir–Ir": 3.42}, "lowest_mixture_of_other_formulas": [{"formula": "VIr", "space_group": "Cmmm", "share_of_atoms": 0.5, "formation_energy_eV_per_atom": -0.605, "structure_is_from": "the Materials Project"}, {"formula": "Co", "share_of_atoms": 0.25}, {"formula": "Cr", "share_of_atoms": 0.25}], "energy_above_that_mixture_meV_per_atom": 128}, "notes_on_the_results": {"notes": ["The formation energy is relative to bcc V, antiferromagnetic bcc Cr, ferromagnetic fcc Co (lower in r²SCAN than its usual form) and fcc Ir."]}, "run_times": {"relaxation_and_ground_state": ["The learned potential PET-OMat, first guess at the structure, which DFT may not use (4 atoms): 10 s on 4 vCPUs (Intel Xeon).", "r²SCAN single point, 7 runs (4 atoms, spin-polarised): from 17 s (200 k-points) to 30 s (686 k-points, light settings) on 4 vCPUs (AMD EPYC), summing to 2.8 min.", "r²SCAN relaxation (4 atoms, 686 k-points, spin-polarised, 8 steps): 32 s on 4 vCPUs (AMD EPYC).", "r²SCAN relaxation, 6 runs (spin-polarised): from 19 s (8 atoms, 360 k-points, 7 steps) to 77 s (4 atoms, 4,056 k-points, 18 steps) on 16 vCPUs, summing to 3.8 min.", "r²SCAN single point, 24 runs: from 5 s (4 atoms, 640 k-points, light settings) to 37 s (8 atoms, 320 k-points, spin-polarised, light settings) on 4 vCPUs (AMD EPYC), summing to 7.1 min.", "r²SCAN single point (8 atoms, 880 k-points, spin-polarised): 23 s on 16 vCPUs (Intel Xeon).", "r²SCAN single point with band energies (8 atoms, 880 k-points, bands at 370 k-points, spin-polarised): 21 s on 16 vCPUs (AMD EPYC).", "r²SCAN single point with density of states (8 atoms, 216 k-points, 1,728-point k-mesh for the density of states, spin-polarised): 17 s on 16 vCPUs (AMD EPYC).", "r²SCAN+SOC single point with density of states (8 atoms, 216 k-points, 1,728-point k-mesh for the density of states): 40 s on 16 vCPUs (AMD EPYC).", "Together these used 2.2 vCPU-hours."]}}